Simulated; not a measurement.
{"formula": "NaTcO(PO4)", "space_group": "C2/c", "property": "effective masses", "method": {"name": "r²SCAN without spin–orbit coupling or phonons, as the bare bands' conductivity masses, averaged over each edge's carriers at 300 K", "program": "The DFT code and BoltzTraP2 26.3.1"}, "notes": ["A carrier's mass is the harmonic mean over directions.", "The distance to the next band is the least at one k-point, among the states within 0.1 eV of the edge.", "The moments are held in their order, which a real crystal may have lost at 300 K. Another order, even of nearly the same energy, can halve or double a heavy mass.", "The remaining notes are on the crystal's structure and ground state.", "r²SCAN can choose the wrong magnetic order, or give one to a crystal that really has none."], "caution": "Some of these results are doubtful; see the notes after them.", "values": {"electron_mass_mₑ": 9.1, "electron_masses_by_direction_mₑ": {"at 2° from the normal to the bc plane": 5.8, "along b": 7.8, "at 2° from c": 33}, "electron_density_of_states_mass_mₑ": 8.2, "effective_density_of_conduction_states_at_300_K_per_cm3": 5.9e+20, "distance_to_the_next_conduction_band_of_its_spin_eV": 0.0, "hole_mass_mₑ": 1.0, "hole_masses_by_direction_mₑ": {"along c": 0.35, "normal to the bc plane": 32, "along b": 41}, "hole_density_of_states_mass_mₑ": 7.5, "effective_density_of_valence_states_at_300_K_per_cm3": 5.2e+20, "distance_to_the_next_valence_band_of_its_spin_eV": 0.0}, "structure": {"cell": {"a": 6.649, "b": 8.542, "c": 7.2, "beta": 115.46}, "sites": [["Na", "4e", 0, 0.3309, 0.25], ["Tc", "4a", 0, 0, 0], ["P", "4e", 0, 0.682, 0.25], ["O", "4e", 0, 0.0698, 0.25], ["O", "8f", 0.1019, 0.2166, 0.6339], ["O", "8f", 0.1776, 0.427, 0.9051]], "relaxed_in": "r²SCAN", "starting_structure": "a calculated one from the Alexandria database"}, "ground_state": {"method": "r²SCAN", "program": "dft", "energy_above_hull_meV_per_atom": 0, "magnetic_order": "antiferromagnetic"}, "notes_on_the_results": {"notes": ["Two bands of one spin meet at the valence top, to within 5 meV.", "The gap of these bands, 1.24 eV, is well under HSE06's, 2.58, so their edges may be other states than the real ones, or have other shapes.", "The magnetic cell is twice as large as the crystal's primitive cell. That folds the bands, so the next band can be the same one, brought from another wavevector.", "The remaining notes are on the crystal's structure and ground state.", "Without a U, the gap in r²SCAN of a compound with moments on an open d shell can be several times too narrow."], "on_the_method": {"known_error": "We have no test on magnets or on bands as narrow as its electrons', whose masses depend strongly on the functional, and whose real carriers often hop as small polarons."}}, "run_times": {"this_property": ["r²SCAN single point with band energies, 7 runs (32 atoms, 120 k-points, spin-polarised): from 33 s (bands at 52 k-points) to 1.8 min (bands at 269 k-points) on 16 vCPUs (Intel Xeon), summing to 8.7 min.", "BoltzTraP2, band interpolation and Boltzmann transport (32 atoms, 16 bands, 831 irreducible k-points): 25 s on 4 vCPUs (Intel Xeon).", "Together these used 2.4 vCPU-hours."]}}